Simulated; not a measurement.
{"material": "amorphous SiO₂/largely crystalline HfO₂ with an oxide layer of 50% Ge and 50% Ho", "family": "dipole layers between amorphous silica and largely crystalline hafnia", "design": {"dopant": "Ho", "codopant": "Ge", "share": 50}, "added_cations_1e14_per_cm2": {"Ge": 3.63, "Ho": 3.63}, "method": "Learned potentials made this structure. NEP89 quenched the two films, and PET-MAD relaxed them, and then, with every mass set to 25 u, melted the middle of the stack at 5000 K, held it at 3200 K for 4.5 ps, cooled it to 1400 K in 9 ps and then to 100 K, and relaxed it. r²SCAN in our DFT code at 500 eV (PAW, Γ point, dipole correction) then relaxed it for up to 12 steps, towards 0.12 eV/Å. Atoms tagged 0 stayed where the potentials put them, and those tagged 2 moved as one body. The undoped stacks' and crystalline oxides' values were calculated beforehand in our DFT code, with the same PAW files. A threshold shift is the vacuum step of a blank, which is the same stack with a layer of HfO₂, less this stack's. The learned potential is poor for open 4f shells, so it melted Y in place of Ho, and only the DFT relaxation tells the two apart. There Ho is trivalent, with its 4f electrons held in the core, so their levels are left out of the gap.", "check_against_measurements": "This method missed its check: for six elements, differences between mean shifts were 0.32 V off, where 0.25 was allowed and predicting no change gives 0.44. That supports a large change's direction, and not its size. The other quantities are unchecked. No measured shift was compared for Ge. No measured shift was compared for Ho.", "limits": "There is no silicon channel, gate metal or fixed charge, and the layer was put at the interface by hand. The potentials have no explicit long-range electrostatics. PET-MAD's energies favour large dipoles more than r²SCAN's do, so it probably exaggerates differences between layers. The slab's free faces can set its gap. The melt's height is fixed by an assumed volume for each oxide, which the added thickness mostly repeats.", "note": "This is one small glass. Its step scatters from glass to glass by 0.6 to 1.2 V, depending on the layer, so only the mean of many is a prediction. A state's shares are as our DFT code divides it among the atoms, and another division would give other shares.", "caution": "Some of these results are doubtful; see the notes after them.", "zero_of_the_shifts": "The blank only adds HfO₂ to HfO₂, which should shift nothing, yet its vacuum step lies 0.26 ± 0.05 V from that of the stack with no layer, for an unknown cause. So the zero of these shifts is unsure by about that much, and those from the blank were mostly more negative than the measured ones. This layer's mean shift is negative from the blank and positive from the stack with no layer, so the calculation doesn't show which way it moves a threshold.", "threshold_shift_of_all_cells_V": {"mean": -0.225, "standard_error": 0.069, "cells": 126, "mean_from_the_stack_with_no_layer": 0.033}, "r2SCAN": {"vacuum_step_hafnia_less_silica_eV": -2.016, "slab_gap_eV": 3.837, "highest_filled_state_shares": {"O": 0.93, "Si": 0.0, "Hf": 0.05, "Ho": 0.01, "Ge": 0.0}, "lowest_empty_state_shares": {"O": 0.39, "Si": 0.0, "Hf": 0.61, "Ho": 0.0, "Ge": 0.0}, "threshold_shift_V": 0.845, "largest_force_left_eV_per_angstrom": 0.106, "dopants": {"Ge": {"effective_coordination_number": 3.97, "oxygen_bond_angstrom": 1.75, "share_of_its_oxygens_on_Si": 0.4, "share_of_its_oxygens_on_Hf": 0.4}, "Ho": {"effective_coordination_number": 5.11, "oxygen_bond_angstrom": 2.231, "share_of_its_oxygens_on_Si": 0.1, "share_of_its_oxygens_on_Hf": 0.86}}, "Si_O_Si_bridges": 43, "oxygens_on_one_Si": 10, "O_O_bonds": 0}, "structure_from_the_learned_potentials": {"cell_angstrom": [10.5, 10.5, 29.0], "elements": "O O O O O Si Si O O O O O O O Si O O Si O O O Si Si Si Si O O Si O O O Si O Si O O O O O O O Si O O O Si O Si O O Si Si O O Si O Si O O Si Si O O O Si O Si O O Si O Si Hf Hf Hf Hf Hf O O O O Hf O O Hf O Hf Hf Hf O O O O Hf O Hf O O O O O O O O O O O O O O O Hf Hf O Hf O Hf O O O Hf O Hf O O O O Hf O Hf O Hf Hf Hf O O O O O O O O O Hf O Ho O O O Ho O O O O O Ge O Ge Ge O O O O Ge Ho Ho", "tags": "1110111100111110000111101000101100000110110110000100000100101100011000012121212121222121221112221112222122112112122122121111221111112122122122111111111111111111111111", "positions_angstrom": [[2.272, 8.593, 13.446], [2.397, 8.039, 10.62], [2.104, 4.694, 9.992], [6.349, 4.383, 5.683], [6.913, 9.041, 9.128], [5.723, 6.55, 10.768], [2.977, 5.192, 11.249], [5.575, 8.117, 11.18], [3.03, 7.819, 6.035], [0.044, 4.913, 8.413], [10.132, 0.22, 9.955], [8.384, 4.393, 13.122], [6.269, 0.128, 11.192], [8.547, 6.982, 13.488], [1.746, 7.775, 12.085], [4.617, 9.996, 6.204], [5.6, 1.878, 5.689], [1.66, 4.864, 8.47], [2.139, 3.711, 7.437], [6.439, 6.497, 9.3], [8.111, 8.778, 11.499], [5.568, 1.513, 11.615], [2.475, 9.043, 9.345], [7.954, 4.515, 5.947], [9.373, 7.832, 11.091], [3.749, 8.804, 8.384], [10.024, 2.492, 7.369], [2.183, 3.877, 5.816], [3.948, 1.314, 11.817], [4.959, 3.397, 7.762], [0.177, 8.165, 12.006], [8.965, 7.795, 14.817], [3.728, 3.622, 5.387], [8.817, 10.15, 6.083], [9.662, 0.844, 5.352], [1.021, 2.878, 5.221], [1.15, 9.013, 8.382], [5.826, 2.507, 10.326], [9.048, 6.239, 11.169], [2.187, 6.271, 7.874], [10.446, 8.458, 14.878], [2.786, 1.417, 10.649], [5.723, 0.973, 8.162], [9.663, 8.176, 9.56], [2.514, 10.441, 10.108], [6.803, 7.678, 8.234], [1.872, 5.429, 5.408], [10.202, 9.527, 8.866], [5.679, 7.827, 7.065], [6.098, 7.649, 16.457], [5.149, 3.364, 6.135], [10.038, 2.383, 5.741], [9.385, 9.998, 7.584], [8.171, 4.303, 7.563], [5.798, 0.552, 6.58], [3.487, 2.138, 9.379], [9.48, 3.697, 8.311], [8.848, 3.365, 5.201], [9.212, 1.733, 12.226], [4.233, 8.568, 6.87], [6.726, 9.177, 10.746], [9.335, 3.011, 9.783], [7.244, 10.468, 6.2], [8.555, 5.945, 5.431], [9.135, 7.288, 6.15], [1.361, 2.073, 11.071], [5.032, 2.263, 8.909], [8.223, 7.359, 7.509], [0.26, 7.228, 6.328], [1.817, 6.752, 6.363], [8.934, 8.699, 5.348], [8.127, 5.817, 12.45], [0.895, 1.317, 23.363], [5.002, 8.309, 19.698], [3.49, 3.067, 22.278], [2.381, 6.696, 18.329], [8.738, 6.567, 22.255], [1.434, 2.329, 16.646], [2.373, 4.816, 21.982], [4.031, 5.95, 14.429], [7.618, 4.818, 21.97], [2.438, 2.831, 18.251], [4.86, 3.071, 23.751], [7.302, 10.062, 23.788], [6.154, 1.316, 23.374], [8.854, 4.756, 17.912], [3.49, 6.569, 22.275], [7.626, 3.144, 17.384], [8.736, 10.067, 22.254], [2.047, 3.065, 23.799], [6.241, 6.865, 19.21], [8.002, 9.127, 14.848], [8.617, 8.254, 18.215], [6.155, 4.817, 23.371], [10.105, 3.067, 23.73], [0.899, 4.815, 23.365], [1.448, 0.934, 18.966], [9.323, 10.126, 20.039], [6.403, 2.276, 18.741], [4.9, 1.323, 21.792], [4.9, 8.317, 21.791], [7.304, 6.567, 23.786], [2.045, 6.568, 23.792], [2.301, 9.629, 16.064], [7.619, 8.316, 21.967], [10.147, 1.32, 21.773], [3.862, 2.906, 15.179], [8.889, 3.086, 20.212], [10.148, 8.321, 21.775], [2.173, 6.741, 16.463], [3.166, 4.743, 18.196], [6.156, 8.315, 23.37], [7.512, 6.492, 17.58], [7.303, 3.068, 23.788], [0.899, 8.318, 23.362], [1.254, 8.646, 18.72], [3.488, 10.07, 22.274], [4.859, 10.07, 23.746], [6.182, 9.996, 19.619], [2.044, 10.068, 23.795], [8.175, 2.584, 13.696], [8.854, 6.513, 20.188], [4.972, 1.216, 19.636], [3.704, 6.66, 20.105], [10.106, 6.568, 23.729], [4.859, 6.569, 23.751], [9.0, 1.614, 18.021], [2.57, 10.016, 18.077], [3.844, 1.218, 17.908], [3.081, 4.304, 14.125], [0.829, 3.36, 19.355], [9.889, 4.797, 19.637], [8.736, 3.068, 22.255], [10.187, 1.558, 19.644], [2.372, 1.32, 21.98], [10.147, 4.816, 21.777], [9.465, 2.274, 15.176], [2.374, 8.321, 21.981], [4.898, 4.822, 21.792], [3.64, 10.048, 20.06], [10.103, 10.073, 23.728], [7.618, 1.317, 21.976], [0.686, 6.303, 19.294], [10.029, 8.128, 19.617], [6.364, 4.765, 17.617], [5.238, 1.396, 15.135], [8.69, 6.774, 16.01], [6.593, 5.818, 11.921], [3.833, 8.327, 18.004], [7.83, 10.287, 18.286], [4.275, 5.907, 10.634], [1.176, 3.69, 14.231], [6.504, 0.097, 16.607], [3.814, 2.907, 20.044], [1.039, 0.714, 14.176], [10.136, 1.77, 10.764], [6.229, 1.929, 13.054], [0.702, 2.257, 15.067], [1.27, 9.555, 14.636], [3.415, 3.987, 12.2], [5.023, 9.583, 14.688], [6.993, 2.702, 15.545], [2.081, 6.184, 12.245], [6.438, 9.148, 15.6], [5.029, 4.859, 19.425], [3.785, 7.703, 15.459]]}, "structure_after_r2SCAN": {"cell_angstrom": [10.5, 10.5, 29.0], "elements": "O O O O O Si Si O O O O O O O Si O O Si O O O Si Si Si Si O O Si O O O Si O Si O O O O O O O Si O O O Si O Si O O Si Si O O Si O Si O O Si Si O O O Si O Si O O Si O Si Hf Hf Hf Hf Hf O O O O Hf O O Hf O Hf Hf Hf O O O O Hf O Hf O O O O O O O O O O O O O O O Hf Hf O Hf O Hf O O O Hf O Hf O O O O Hf O Hf O Hf Hf Hf O O O O O O O O O Hf O Ho O O O Ho O O O O O Ge O Ge Ge O O O O Ge Ho Ho", "tags": "1110111100111110000111101000101100000110110110000100000100101100011000012121212121222121221112221112222122112112122122121111221111112122122122111111111111111111111111", "positions_angstrom": [[2.214, 8.404, 13.383], [2.358, 7.903, 10.555], [2.116, 4.598, 9.966], [6.349, 4.383, 5.683], [6.908, 9.031, 9.121], [5.697, 6.502, 10.724], [3.002, 5.085, 11.21], [5.57, 8.063, 11.168], [3.03, 7.819, 6.035], [0.044, 4.913, 8.413], [10.124, 0.2, 9.959], [8.346, 4.298, 13.032], [6.238, 0.09, 11.132], [8.467, 6.887, 13.391], [1.706, 7.611, 12.008], [4.617, 9.996, 6.204], [5.6, 1.878, 5.689], [1.66, 4.864, 8.47], [2.139, 3.711, 7.437], [6.429, 6.48, 9.271], [8.1, 8.741, 11.479], [5.524, 1.465, 11.543], [2.464, 8.985, 9.345], [7.954, 4.515, 5.947], [9.332, 7.764, 11.042], [3.749, 8.804, 8.384], [10.024, 2.492, 7.369], [2.183, 3.877, 5.816], [3.922, 1.246, 11.791], [4.959, 3.397, 7.762], [0.143, 8.012, 11.97], [8.878, 7.599, 14.773], [3.728, 3.622, 5.387], [8.817, 10.15, 6.083], [9.662, 0.844, 5.352], [1.021, 2.878, 5.221], [1.15, 9.013, 8.382], [5.77, 2.503, 10.304], [8.97, 6.175, 11.07], [2.187, 6.271, 7.874], [10.35, 8.277, 14.829], [2.755, 1.343, 10.629], [5.723, 0.973, 8.162], [9.658, 8.164, 9.535], [2.482, 10.332, 10.198], [6.803, 7.678, 8.234], [1.872, 5.429, 5.408], [10.202, 9.527, 8.866], [5.679, 7.827, 7.065], [5.919, 7.362, 16.266], [5.149, 3.364, 6.135], [10.038, 2.383, 5.741], [9.385, 9.998, 7.584], [8.171, 4.303, 7.563], [5.798, 0.552, 6.58], [3.452, 2.013, 9.325], [9.48, 3.697, 8.311], [8.848, 3.365, 5.201], [9.174, 1.658, 12.173], [4.233, 8.568, 6.87], [6.711, 9.135, 10.732], [9.33, 3.008, 9.78], [7.244, 10.468, 6.2], [8.555, 5.945, 5.431], [9.135, 7.288, 6.15], [1.348, 2.036, 11.043], [4.994, 2.241, 8.883], [8.223, 7.359, 7.509], [0.26, 7.228, 6.328], [1.817, 6.752, 6.363], [8.934, 8.699, 5.348], [8.074, 5.716, 12.357], [0.652, 0.99, 23.152], [4.773, 7.982, 19.492], [3.247, 2.741, 22.067], [2.154, 6.399, 18.082], [8.495, 6.241, 22.044], [1.326, 2.129, 16.438], [2.13, 4.489, 21.771], [4.049, 5.721, 14.37], [7.375, 4.492, 21.759], [2.238, 2.533, 18.094], [4.618, 2.745, 23.54], [7.06, 9.735, 23.577], [5.912, 0.989, 23.163], [8.66, 4.454, 17.708], [3.248, 6.242, 22.064], [7.447, 2.834, 17.275], [8.493, 9.74, 22.043], [1.804, 2.738, 23.588], [6.011, 6.548, 19.019], [7.92, 8.931, 14.885], [8.358, 7.962, 18.043], [5.912, 4.49, 23.16], [9.862, 2.74, 23.519], [0.656, 4.488, 23.154], [1.206, 0.636, 18.746], [9.076, 9.809, 19.842], [6.222, 1.894, 18.586], [4.657, 0.997, 21.582], [4.657, 7.991, 21.58], [7.061, 6.241, 23.575], [1.802, 6.241, 23.58], [2.185, 9.424, 15.923], [7.376, 7.99, 21.756], [9.904, 0.994, 21.562], [3.798, 2.635, 15.036], [8.641, 2.774, 19.989], [9.905, 7.994, 21.564], [2.0, 6.467, 16.218], [2.958, 4.45, 18.007], [5.914, 7.988, 23.159], [7.298, 6.18, 17.392], [7.06, 2.742, 23.577], [0.656, 7.992, 23.151], [1.027, 8.338, 18.515], [3.245, 9.744, 22.063], [4.616, 9.744, 23.535], [5.945, 9.664, 19.423], [1.801, 9.741, 23.584], [8.108, 2.49, 13.608], [8.626, 6.191, 19.979], [4.76, 0.898, 19.448], [3.462, 6.343, 19.895], [9.863, 6.242, 23.518], [4.616, 6.242, 23.54], [8.799, 1.263, 17.816], [2.364, 9.716, 17.933], [3.622, 0.919, 17.765], [3.064, 4.1, 14.044], [0.598, 3.04, 19.169], [9.679, 4.485, 19.43], [8.493, 2.741, 22.044], [9.954, 1.241, 19.438], [2.129, 0.993, 21.769], [9.904, 4.489, 21.566], [9.403, 2.133, 15.048], [2.131, 7.994, 21.77], [4.655, 4.495, 21.581], [3.403, 9.718, 19.87], [9.86, 9.746, 23.517], [7.376, 0.99, 21.765], [0.425, 5.996, 18.998], [9.797, 7.813, 19.4], [6.16, 4.438, 17.493], [5.163, 1.129, 14.898], [8.579, 6.497, 15.892], [6.535, 5.722, 11.862], [3.628, 8.008, 17.792], [7.585, 9.985, 18.101], [4.251, 5.864, 10.579], [1.142, 3.479, 14.002], [6.212, -0.194, 16.476], [3.607, 2.613, 19.861], [0.934, 0.506, 13.994], [10.126, 1.756, 10.736], [6.191, 1.848, 12.974], [0.626, 2.073, 14.852], [1.159, 9.366, 14.507], [3.484, 3.87, 12.123], [4.927, 9.306, 14.433], [6.884, 2.399, 15.435], [2.07, 6.037, 12.2], [6.275, 8.876, 15.436], [4.774, 4.571, 19.238], [3.638, 7.491, 15.288]]}, "notes_on_the_results": {"known_limit": "Where our DFT code holds a lanthanide's 4f shell in the core, it uses pslibrary's PAW files with an added f projector. That projector was set by agreement with VASP, so a repeat in VASP isn't wholly independent. "}, "run_times": ["melt and quench of 2 cells with the learned potential PET-MAD, 64 runs (166 atoms): 2,345 to 5,804 s each on 4 vCPUs (AMD EPYC, Intel Xeon).", "r²SCAN relaxation in our DFT code, 127 runs (166 atoms): 104 to 1,293 s each on 16 vCPUs (AMD EPYC, Intel Xeon).", "HSE06 single point in our DFT code, 4 runs (166 atoms): 643 to 992 s each on 16 vCPUs (AMD EPYC)."]}